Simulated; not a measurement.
{"formula": "AgIn4Bi", "space_group": "C2/m", "property": "relaxed structure and formation energy", "method": {"name": "r²SCAN", "program": "dft", "known_error": "On alloys and other crystals with few anions or none in our tests, it missed measured formation enthalpies by 0.05 eV per atom and volumes by 1.5% on average. Its competing phases and elements may have used any of our builds. Put on one zero, their energies agreed within 0.13 meV per atom in nine of ten, but about one magnetic run in fifty ended in another state."}, "notes": ["The hull is built from a list of measured and predicted phases of these elements, in the same method. Most of those were relaxed by a learned potential and then loosely by DFT, which in a few left the potential's cell as it was.", "In our tests the cohesive energies of 22 transition metals missed by 0.4 eV per atom on average, and a compound carries its elements' errors in proportion.", "Without spin–orbit coupling, which lowers free atoms of Tl, Pb, Bi and Po, the cohesive energy is too high.", "The states at the Fermi level are averaged over about 0.1 eV.", "A label such as In1 counts that element's sites, in the structure's order.", "The crystal's structure is within 0.1 Å of space group Immm.", "The formation energy is relative to fcc Ag, tetragonal In and rhombohedral Bi.", "Our list of phases has no other structure of this formula, so none was compared."], "values": {"formation_energy_eV_per_atom": 0.047, "energy_above_hull_meV_per_atom": 112, "cohesive_energy_eV_per_atom": 2.41, "band_gap_eV": 0.0, "states_at_fermi_level_per_eV_per_atom": 0.38, "unenhanced_sommerfeld_coefficient_mJ_per_K2_per_mol_of_atoms": 0.88, "density_g_per_cm3": 8.12, "volume_Å3_per_atom": 26.46, "magnetic_order": "none", "formation_energy_with_spin_orbit_eV_per_atom": 0.042, "band_gap_with_spin_orbit_eV": 0.0, "states_at_fermi_level_with_spin_orbit_per_eV_per_atom": 0.37, "dimensions_of_bonding": 3, "is_polar": false, "nearest_neighbours_Å": {"In–In": 2.74, "Ag–In": 2.75, "In–Bi": 3.19}, "neighbours": {"Ag": "8 In at 2.75 to 3.11 Å and 2 Ag at 2.80 and 3.08 Å", "In1": "7 In (1 at 2.74 and 6 at 3.39 to 3.54 Å), 2 Ag at 2.75 Å and 2 Bi at 3.58 Å", "In2": "2 Ag at 3.11 Å, 4 Bi (2 at 3.25 and 2 at 3.70 Å) and 8 In at 3.38 to 3.77 Å", "In3": "2 Ag at 3.03 and 3.05 Å, 7 In at 3.08 to 3.77 Å and 3 Bi (1 at 3.19, 1 at 3.68 and 1 at 3.71 Å)", "Bi": "12 In at 3.19 to 3.71 Å [anticuboctahedron]"}, "lowest_mixture_of_other_formulas": [{"formula": "AgIn2", "space_group": "Fm-3m", "share_of_atoms": 0.5, "formation_energy_eV_per_atom": -0.066, "structure_is_by_analogy": true}, {"formula": "InBi", "space_group": "F-43m", "share_of_atoms": 0.333, "formation_energy_eV_per_atom": -0.087, "structure_is_from": "the Materials Project"}, {"formula": "In", "space_group": "Cmce", "share_of_atoms": 0.167, "formation_energy_eV_per_atom": -0.019, "lies_below_the_elements_reference": true, "structure_is_by_analogy": true}], "energy_above_that_mixture_meV_per_atom": 112}, "structure": {"cell": {"a": 15.895, "b": 7.297, "c": 5.878, "beta": 111.32}, "sites": [["Ag", "4i", -0.0009, 0, 0.2611], ["In", "4g", 0, 0.3125, 0], ["In", "4i", 0.1825, 0, 0.1835], ["In", "8j", 0.1141, 0.2887, 0.6127], ["Bi", "4i", 0.2763, 0, 0.7759]], "relaxed_in": "r²SCAN", "before_relaxation": {"source": "a calculated one from the Alexandria database", "space_group": "C2/m", "cell": {"a": 16.038, "b": 7.731, "c": 5.596, "beta": 109.19}, "sites": [["Ag", "4i", 0.0006, 0, 0.2552], ["In", "4g", 0, 0.3171, 0], ["In", "4i", 0.1813, 0, 0.1804], ["In", "8j", 0.1208, 0.276, 0.6186], ["Bi", "4i", 0.2916, 0, 0.7855]]}}, "notes_on_the_results": {"notes": ["DFT reaches this structure both by itself and after a learned potential has taken the relaxation's first steps. No distortion of lower symmetry was looked for, except any that an order of spins or orbitals brings, so the crystal may be unstable against one.", "The values with spin–orbit coupling rest on a further run, with no atom moved. All the others leave it out. The coupling's change in the states at the Fermi level is only rough, above all near a band's edge, since its tetrahedra aren't corrected for the bands' curvature.", "The AgIn₂ in the mixture lies 19 meV per atom below a measured form, which is in space group I4/mcm (COD 1509415).", "The InBi in the mixture lies 63 meV per atom below a measured form, which is in space group P4/nmm (COD 9008957).", "No lower state came from starting with parallel or opposed spins."]}, "run_times": {"relaxation_and_ground_state": ["The learned potential PET-MAD, first guess at the structure, which DFT may not use (12 atoms): 20 s on 4 vCPUs (Intel Xeon).", "r²SCAN single point, 4 runs (12 atoms): from 22 s (32 k-points, spin-polarised) to 29 s (96 k-points, light settings) on 4 vCPUs (Intel Xeon), summing to 1.7 min.", "r²SCAN single point, 7 runs (spin-polarised, light settings): from 8 s (12 atoms, 96 k-points) to 55 s (24 atoms, 48 k-points) on 16 vCPUs, summing to 3.9 min.", "r²SCAN relaxation, 5 runs (12 atoms): from 12 s (48 k-points, 3 steps) to 59 s (120 k-points, 13 steps) on 16 vCPUs, summing to 2.4 min.", "r²SCAN single point with band energies (12 atoms, 147 k-points, bands at 229 k-points): 39 s on 16 vCPUs (Intel Xeon).", "r²SCAN single point with density of states (12 atoms, 60 k-points, 480-point k-mesh for the density of states): 11 s on 16 vCPUs (AMD EPYC).", "r²SCAN+SOC single point with density of states (12 atoms, 60 k-points, 480-point k-mesh for the density of states): 89 s on 16 vCPUs (Intel Xeon).", "Together these used 2.4 vCPU-hours."]}}